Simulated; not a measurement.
{"formula": "BaFeSn2F8", "space_group": "P-1", "property": "electronic permittivity and Born charges", "method": {"name": "HSE06 perturbation theory, with the ions held, on the structure from r²SCAN+U (U = 2.5 eV on Fe), in its magnetic order", "program": "dft", "known_error": "In our tests of HSE06 on 15 magnetic insulators, beside four in which it gave no value or didn't finish, the electronic permittivity was typically 6% from the measured one, and no crystal's mean error was much over 10%, except in two compounds of Eu, whose values were 20 and 51% too high."}, "notes": ["The indices and the reflectance, at normal incidence, hold well below the gap and above the vibrations, and the polarisability is by Clausius and Mossotti's relation. A single permittivity is a mean over directions, and the single index and the reflectance follow from the mean electronic permittivity. The principal indices are listed lowest first, and the birefringence is their spread.", "Tensors have x along a and y in the plane of a and b, and a Born tensor is that of the atom at its site's listed position, with a row for each direction of the field. An element's sites are numbered in the structure's order.", "The structure's stability wasn't tested in HSE06.", "The values leave out spin–orbit coupling.", "The remaining notes are on the crystal's structure and ground state.", "In our tests on five chlorides and bromides, the gap in r²SCAN with a U was up to 1.5 eV too narrow. We have tested no fluoride, whose gap may be several eV too narrow.", "r²SCAN+U can choose the wrong magnetic order, or give one to a crystal that really has none."], "caution": "The crystal's structure or ground state is in some doubt; see the notes after the results.", "structure": {"cell": {"a": 4.797, "b": 5.232, "c": 7.884, "alpha": 90.58, "beta": 98.59, "gamma": 89.96}, "sites": [["Ba", "1a", 0, 0, 0], ["Fe", "1b", 0, 0, 0.5], ["Sn", "2i", 0.4357, 0.5241, 0.2642], ["F", "2i", 0.1882, 0.2357, 0.7153], ["F", "2i", 0.186, 0.1522, 0.3196], ["F", "2i", 0.3034, 0.6743, 0.5466], ["F", "2i", 0.435, 0.7513, 0.9097]], "relaxed_in": "r²SCAN+U (U = 2.5 eV on Fe)", "starting_structure": "a calculated one from the Alexandria database"}, "values": {"electronic_permittivity": 2.86, "refractive_index": 1.69, "principal_refractive_indices": [1.659, 1.684, 1.726], "birefringence": 0.066, "reflectance_below_the_gap": 0.066, "electronic_polarisability_Å3_per_formula_unit": 17.8, "electronic_permittivity_tensor": [[2.8, 0.03, 0.05], [0.03, 2.81, -0.03], [0.05, -0.03, 2.96]], "born_charges_e": [{"site": "Ba", "mean": 2.78, "tensor": [[2.86, -0.1, -0.03], [-0.22, 2.49, -0.03], [-0.03, 0.11, 3.01]]}, {"site": "Fe", "mean": 2.51, "tensor": [[2.34, 0.06, -0.16], [0.08, 2.63, -0.02], [-0.26, -0.11, 2.56]]}, {"site": "Sn", "mean": 2.91, "tensor": [[2.82, 0.31, -0.35], [0.35, 2.89, 0.12], [-0.28, 0.09, 3.02]]}, {"site": "F1", "mean": -1.38, "tensor": [[-1.92, -0.73, -0.14], [-0.73, -1.21, -0.19], [-0.17, -0.16, -1.01]]}, {"site": "F2", "mean": -1.39, "tensor": [[-1.13, -0.65, 0.35], [-0.55, -1.71, 0.28], [0.28, 0.23, -1.33]]}, {"site": "F3", "mean": -1.4, "tensor": [[-1.1, 0.58, -0.24], [0.53, -1.11, 0.25], [-0.27, 0.41, -1.98]]}, {"site": "F4", "mean": -1.4, "tensor": [[-1.28, 0.5, 0.48], [0.47, -1.42, -0.44], [0.58, -0.57, -1.49]]}]}, "ground_state": {"method": "r²SCAN+U", "program": "dft", "energy_above_hull_meV_per_atom": 80, "magnetic_order": "ferromagnetic", "kind_of_order_is_decided_in_this_method": false}, "notes_on_the_results": {"notes": ["The remaining notes are on the crystal's structure and ground state.", "The magnetic order is undecided, since the lowest states are too close to rank with confidence.", "The gap depends on the order: in r²SCAN+U and on the same k-points, another state, with opposed spins and no net moment, has a gap that is 0.07 eV wider."]}, "run_times": {"this_property": ["HSE06 single point (12 atoms, 24 k-points, spin-polarised): 2.8 min on 16 vCPUs (AMD EPYC).", "HSE06 DFPT permittivity and Born charges with their ground state (12 atoms, 24 k-points, further k-points of its own for the field's response, spin-polarised): 12 min on 16 vCPUs (Intel Xeon).", "Together these used 3.9 vCPU-hours."]}}